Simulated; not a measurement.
{"formula": "Li2MnFe(BO3)2", "space_group": "Cc", "property": "altermagnetism and spin splitting", "method": {"name": "r²SCAN+U (U = 1.7 eV on Mn and 2.5 eV on Fe)", "program": "dft", "known_error": "Its classing of a given order agreed with a second analysis for all 137 antiferromagnets in our tests, so it is as sure as the calculated order and structure."}, "notes": ["These values belong to the calculated collinear order, which may well not be the real one, and another order would have others.", "The remaining notes are on the crystal's structure and ground state.", "In our tests on oxides, the gap in r²SCAN with a U missed measured ones by 0.5 eV on average, and was about as often too wide as too narrow.", "r²SCAN+U can choose the wrong magnetic order, or give one to a crystal that really has none."], "caution": "The crystal's structure or ground state is in some doubt; see the notes after the results.", "values": {"is_altermagnet": false, "largest_spin_moment_within_a_sphere_μB": 4.12, "best_other_order_less_best_altermagnet_meV_per_magnetic_atom": -4.4}, "structure": {"cell": {"a": 5.184, "b": 8.931, "c": 10.244, "beta": 91.25}, "sites": [["Li", "4a", 0, 0.0049, 0], ["Li", "4a", 0.1759, 0.4888, 0.2472], ["Mn", "4a", 0.0037, 0.333, 0.5296], ["Fe", "4a", 0.1808, 0.1564, 0.2819], ["B", "4a", 0.0074, 0.3314, 0.0396], ["B", "4a", 0.1717, 0.1693, 0.7881], ["O", "4a", 0.0207, 0.0432, 0.8032], ["O", "4a", 0.0594, 0.3029, 0.7496], ["O", "4a", 0.1111, 0.1917, 0.0694], ["O", "4a", 0.1592, 0.4564, 0.0543], ["O", "4a", 0.2533, 0.1564, 0.4971], ["O", "4a", 0.4343, 0.1616, 0.815]], "relaxed_in": "r²SCAN+U (U = 1.7 eV on Mn and 2.5 eV on Fe)", "starting_structure": "a calculated one from the Materials Project"}, "ground_state": {"method": "r²SCAN+U", "program": "dft", "energy_above_hull_meV_per_atom": 2, "magnetic_order": "antiferromagnetic"}, "notes_on_the_results": {"notes": ["In the calculated order, spins are parallel out to 3.14 Å, and opposed in all of the Fe–Mn pairs at 4.17 Å and in none at 4.31 Å. The real crystal's pattern can be another.", "It isn't an altermagnet, since a translation takes one spin's atoms to the other's, which makes the two spins' bands the same at every k-point. Of the orders that were searched, the best altermagnet lies 4.4 meV per Mn or Fe atom higher. That compares the best order of each sort on the structure and k-points of the search's rougher runs, and so leaves out what each gains by relaxing.", "The remaining notes are on the crystal's structure and ground state.", "The lowest calculated mixture of competing phases rests on the fitted energy of Fe, with which that metal's compounds are usually off by 0.1 eV for each of its atoms, and seldom by over 0.3. Alloys and other metal-rich compounds of Fe are left out in r²SCAN+U, and one of them might lower the mixture."]}}